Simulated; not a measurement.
{"formula": "Sr2Rh3AgSn4", "space_group": "P-4m2", "property": "Mössbauer parameters", "of": {"nucleus": "119Sn"}, "method": {"name": "r²SCAN", "program": "dft", "known_error": "In our tests its isomer shifts missed 27 measured ones by 0.12 mm/s on average, and its splittings were typically a quarter off, and too large for tin(II)."}, "notes": ["The parameters are for atoms at rest. Velocities are for the γ ray of 23.87 keV. The splitting has the sign of eQVzz, for the excited level's tabulated quadrupole moment Q of −132 mb (Stone, IAEA, INDC(NDS)-0833, 2021). A site's number counts its element's sites in the structure's order.", "The isomer shift is against CaSnO₃ or SnO₂, from the density at the nucleus by a straight line that is fitted to the measured shifts of 27 sites. How well it ranks similar crystals hasn't been tested.", "Spin–orbit coupling is left out, which can move the gradients at and beside Sn. In our tests it moved some heavy elements' by next to nothing, and Bi's in Bi₂Se₃ by over half."], "values": {"sites": {"Sn1": {"isomer_shift_mm_per_s": 1.75, "quadrupole_splitting_mm_per_s": 0.45, "Vzz_1e21_V_per_m2": -5.39, "asymmetry": 0, "Vzz_axis": "along c"}, "Sn2": {"isomer_shift_mm_per_s": 1.76, "quadrupole_splitting_mm_per_s": 0.63, "Vzz_1e21_V_per_m2": -7.63, "asymmetry": 0, "Vzz_axis": "along c"}, "Sn3": {"isomer_shift_mm_per_s": 1.8, "quadrupole_splitting_mm_per_s": -0.45, "Vzz_1e21_V_per_m2": 5.22, "asymmetry": 0.45, "Vzz_axis": "at right angles to c"}}, "mean_isomer_shift_mm_per_s": 1.78}, "structure": {"cell": {"a": 4.658, "c": 10.579}, "sites": [["Sr", "2g", 0, 0.5, 0.2473], ["Rh", "1a", 0, 0, 0], ["Rh", "2g", 0, 0.5, 0.6229], ["Ag", "1b", 0.5, 0.5, 0], ["Sn", "1c", 0.5, 0.5, 0.5], ["Sn", "1d", 0, 0, 0.5], ["Sn", "2g", 0, 0.5, 0.8696]], "relaxed_in": "r²SCAN", "starting_structure": "a calculated one from the Alexandria database"}, "ground_state": {"method": "r²SCAN", "program": "dft", "energy_above_hull_meV_per_atom": 52, "magnetic_order": "none"}, "notes_on_the_results": {"notes": ["By Löwdin's projections, Sn1's valence shell holds 1.33 s and 2.64 p electrons, of which the p orbital along the axis of Vzz holds 0.96 electrons, and the two across it 0.84 each on average; Sn2's valence shell holds 1.33 s and 2.63 p electrons, of which the p orbital along the axis of Vzz holds 0.97 electrons, and the two across it 0.83 each on average; Sn3's valence shell holds 1.37 s and 2.89 p electrons, of which the p orbital along the axis of Vzz holds 1.01 electrons, and the two across it 0.94 each on average. These counts move charge from anions to cations, so they compare only between sites with like neighbours, and to about 0.03 electron. In our tests an imbalance of under 0.2 electron followed the gradient poorly. In a few test crystals an s electron was worth about +3.6 mm/s of shift, and a p electron −0.4."]}, "run_times": {"this_property": ["r²SCAN single point with electric field gradients (10 atoms, 1,690 k-points): 28 s on 16 vCPUs (AMD EPYC).", "r²SCAN single point with electric field gradients (10 atoms, 784 k-points): 57 s on 4 vCPUs (AMD EPYC).", "r²SCAN single point (10 atoms, 384 k-points): 40 s on 4 vCPUs (AMD EPYC).", "Together these used 14 vCPU-minutes."]}}